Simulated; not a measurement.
{"material": "amorphous Sb₃₉Ge₁₉Te₂₄Se₁₈", "family": "selector and phase-change alloys", "design": {"base": "Sb", "second": "Ge", "second_percent": 19, "third": "Se", "third_percent": 18, "fourth": "Te", "fourth_percent": 24}, "nominal_atomic_percent": {"Ge": 19.0, "Sb": 39.0, "Se": 18.0, "Te": 24.0}, "method": "One cell of this glass, which learned potentials quenched from the melt and DFT then relaxed. One cell's values scatter about the glass's. The melts were cooled under a load, which was chosen to bring six trial glasses near their measured densities. So fast a quench leaves more disorder than a real glass has, and the composition may really crystallise or unmix. VASP then calculated the cells in r²SCAN+rVV10 at one k-point, without spin. A cell counts as relaxed if no force is over 0.15 eV/Å. A learned potential proposes how the ions follow a strain or a field, and directions in which it slides are pinned. That can leave one cell's modulus a fifth too high. The moduli are Voigt's averages, an upper bound. Neighbours are counted within 0.4 Å of the sum of their covalent radii but not across four-membered rings, and their means are over the atoms. The mean bond length averages each kind of bond's median. The formation energy is from the elements' crystals and molecules, whose runs had their own cutoff and k-meshes, with no correction. The electrons' responses are plain r²SCAN's. The spectrum is of independent electrons on a finer mesh, with the empty bands raised by HSE06's shift. Tauc's line is fitted where α is 100,000 to 400,000 per cm. The index is at 1550 nm, from that spectrum alone. The index leaves out the defects' absorption, below the Tauc gap or under 0.25 eV in r²SCAN. A nearly gapless cell's index can be a fifth from the others'.", "check_against_measurements": {"summary": "Against measurements on chalcogenide films and glasses, this method's mean error, and its root-mean-square error in a change, were: density 3% low and 4% (32 cases, and 1 with no value); Young's modulus 14% low and 20% (32 cases); index 7% high and 11% (18 cases); dielectric constant κ 4% high and 24% (8 cases, and 2 with no value); Tauc gap 22% low and 29% (27 cases). Over amorphous materials of all sorts, they were 1% high and 2% for 50 bond lengths, and 1% high and 13% for 53 coordination numbers. Between like materials the Tauc gap did no better than predicting no change. There were too few cases to judge dielectric constant κ. No formation energy or thermal conductivity was compared.", "properties": {"density": {"bar": "met", "least_change_taken_as_resolved": "10%"}, "Young's modulus": {"bar": "missed, with an error in a change of 20%, against a bar of 13% and 44% for predicting no change", "least_change_taken_as_resolved": "22%"}, "refractive index": {"bar": "missed, with an error in a change of 11%, against a bar of 3.5% and 22% for predicting no change", "least_change_taken_as_resolved": "13%"}, "mean bond length": {"bar": "missed, with an error in a change of 2.7% among films, against a bar of 2% and 22% for predicting no change", "least_change_taken_as_resolved": "4%"}, "mean coordination number": {"bar": "missed, with an error in a change of 13% (15% among films), against a bar of 10% and 69% for predicting no change", "least_change_taken_as_resolved": "17%"}}, "failed": {"Tauc gap, between like materials": "an error in a change of 29%, against a bar of 9% and 24% for predicting no change"}}, "atoms_in_the_cell": {"Ge": 19, "Sb": 40, "Se": 18, "Te": 24}, "density_g_per_cm3": 5.691, "youngs_modulus_gpa": 26.051, "mean_coordination": 2.871, "mean_bond_length_angstrom": 2.752, "formation_energy_ev_per_atom": 0.022, "bulk_modulus_gpa": 23.495, "shear_modulus_gpa": 9.904, "failures": [], "structure_from_the_learned_potential": {"cubic_cell_side_angstrom": 14.515, "positions_angstrom": {"Ge": [[8.489, 13.278, 9.762], [2.978, 13.163, 7.725], [4.67, 13.916, 1.942], [6.395, 6.375, 1.336], [11.065, 8.5, 9.193], [2.004, 9.207, 13.307], [6.524, 13.745, 8.249], [2.594, 1.538, 13.873], [10.957, 12.836, 9.236], [12.764, 14.509, 10.02], [6.601, 2.471, 0.535], [5.654, 8.835, 1.665], [7.549, 5.758, 13.711], [0.385, 13.578, 0.786], [13.811, 1.216, 12.011], [2.831, 5.449, 7.829], [2.283, 3.676, 12.724], [4.527, 8.656, 10.814], [13.917, 11.275, 8.457]], "Sb": [[0.026, 0.061, 5.667], [14.29, 6.472, 4.214], [9.313, 7.583, 12.817], [14.181, 3.901, 12.307], [8.831, 3.384, 13.648], [8.682, 7.426, 9.908], [12.592, 9.258, 12.712], [11.713, 1.226, 2.318], [3.663, 5.783, 13.639], [8.529, 14.143, 13.29], [9.655, 10.298, 3.635], [5.247, 11.646, 12.694], [12.083, 7.729, 2.862], [5.14, 2.683, 7.07], [11.422, 7.589, 6.674], [9.239, 2.73, 8.32], [8.787, 8.435, 5.743], [12.223, 9.743, 4.942], [6.138, 4.513, 5.04], [11.083, 5.265, 12.665], [0.57, 2.759, 4.742], [13.815, 9.667, 1.666], [12.996, 7.311, 10.613], [9.353, 13.918, 1.862], [9.856, 3.484, 1.869], [5.786, 2.128, 11.111], [9.02, 10.631, 7.629], [13.587, 4.039, 8.878], [8.022, 11.551, 11.767], [8.726, 8.695, 1.437], [7.268, 6.268, 7.027], [0.674, 8.996, 9.712], [2.868, 7.677, 1.476], [13.826, 3.575, 0.808], [1.422, 5.122, 2.269], [11.189, 13.187, 12.912], [10.428, 13.188, 4.489], [5.5, 11.824, 4.412], [2.895, 8.268, 6.007], [2.41, 11.851, 3.855]], "Se": [[10.841, 1.231, 4.838], [12.201, 0.936, 13.763], [2.411, 7.388, 11.559], [5.171, 11.92, 7.436], [0.252, 13.34, 9.412], [8.765, 0.881, 10.872], [7.31, 9.77, 9.539], [1.453, 9.134, 3.208], [3.583, 10.927, 10.804], [11.75, 5.268, 0.827], [6.912, 0.863, 6.529], [8.23, 12.532, 5.909], [0.9, 7.069, 7.569], [5.76, 5.437, 12.116], [0.206, 10.633, 12.062], [12.03, 12.262, 7.126], [4.935, 14.505, 9.882], [11.278, 10.697, 10.374]], "Te": [[13.88, 12.954, 3.405], [7.442, 1.558, 2.828], [2.762, 12.162, 0.946], [11.008, 11.6, 0.73], [5.842, 8.972, 13.298], [9.131, 4.253, 5.903], [3.187, 3.152, 10.412], [14.429, 7.599, 14.266], [6.672, 4.01, 9.102], [6.598, 12.016, 1.626], [1.553, 1.339, 1.704], [4.733, 7.836, 8.119], [3.325, 5.511, 5.08], [1.542, 11.039, 6.739], [5.06, 0.519, 13.965], [5.667, 9.043, 4.535], [2.9, 14.498, 5.228], [4.801, 4.187, 1.523], [12.71, 4.208, 4.878], [8.496, 6.276, 2.897], [12.299, 1.682, 8.049], [1.348, 2.896, 7.473], [10.57, 4.851, 9.625], [1.479, 14.254, 12.376]]}}, "structure_relaxed_by_dft": {"cubic_cell_side_angstrom": 14.631, "positions_angstrom": {"Ge": [[8.404, 13.327, 9.717], [2.888, 13.523, 7.475], [4.93, 13.914, 1.762], [6.474, 6.184, 1.409], [11.2, 8.527, 9.265], [1.745, 9.307, 13.577], [6.434, 13.854, 8.176], [2.774, 1.423, 13.831], [10.923, 12.854, 9.296], [12.715, 14.589, 10.221], [6.843, 2.397, 0.362], [5.559, 8.585, 1.795], [7.615, 5.708, 13.841], [0.47, 13.692, 0.653], [14.025, 1.182, 12.125], [2.285, 6.018, 8.447], [2.384, 3.604, 12.771], [4.101, 8.678, 11.057], [14.048, 11.524, 8.443]], "Sb": [[0.018, 0.217, 5.515], [14.486, 6.698, 4.184], [9.356, 7.647, 13.062], [14.395, 3.838, 12.438], [9.189, 3.488, 13.681], [9.057, 7.077, 10.157], [12.59, 8.957, 12.67], [11.831, 1.297, 2.493], [3.659, 5.648, 13.982], [9.025, 13.853, 13.23], [9.661, 10.424, 3.663], [5.315, 11.676, 12.648], [12.361, 8.141, 2.783], [5.182, 2.795, 7.371], [11.248, 7.56, 6.723], [9.311, 2.789, 8.455], [8.66, 8.453, 5.655], [12.139, 9.773, 5.132], [5.777, 4.812, 5.335], [11.359, 5.515, 13.213], [0.44, 2.917, 4.479], [13.895, 10.286, 1.577], [13.328, 7.329, 10.414], [9.603, 14.11, 1.792], [10.007, 3.543, 1.881], [5.77, 2.023, 11.106], [9.091, 10.568, 7.636], [14.122, 3.908, 8.855], [8.015, 11.32, 11.513], [8.652, 8.778, 1.54], [7.385, 6.243, 7.232], [0.533, 9.427, 9.79], [2.781, 7.901, 1.648], [14.221, 3.592, 0.984], [1.622, 5.2, 2.419], [11.803, 13.128, 12.912], [10.533, 13.306, 4.561], [5.717, 11.908, 4.134], [2.858, 8.881, 6.244], [2.707, 12.009, 3.697]], "Se": [[10.877, 1.258, 4.956], [12.678, 0.708, 14.079], [2.238, 7.368, 11.888], [4.987, 12.173, 7.147], [0.142, 13.493, 9.572], [8.799, 0.707, 11.027], [7.151, 9.995, 9.207], [1.727, 9.242, 3.67], [3.496, 10.97, 10.828], [12.015, 5.277, 1.163], [6.929, 1.041, 6.628], [8.465, 12.778, 6.105], [0.717, 7.839, 7.452], [5.694, 5.369, 12.364], [14.53, 10.691, 12.247], [12.091, 12.363, 7.222], [4.826, 14.552, 9.848], [11.216, 10.746, 10.511]], "Te": [[13.936, 13.136, 3.2], [7.641, 1.356, 2.689], [2.924, 12.159, 0.857], [11.399, 11.329, 0.475], [5.716, 8.89, 13.125], [9.14, 4.34, 6.029], [3.285, 3.274, 10.405], [14.378, 7.767, 14.597], [6.814, 4.142, 9.34], [6.665, 11.847, 1.3], [1.774, 1.295, 1.576], [4.573, 7.551, 8.735], [3.137, 5.881, 5.802], [1.216, 11.521, 6.491], [5.245, 0.447, 13.899], [5.696, 9.059, 4.512], [2.865, 0.158, 4.98], [4.971, 3.948, 1.617], [12.843, 4.473, 4.988], [8.613, 6.362, 2.974], [12.351, 1.777, 8.24], [1.344, 2.528, 7.317], [10.735, 4.748, 9.986], [1.611, 14.288, 12.345]]}}, "run_times": ["melt and quench on a learned NEP in LAMMPS, and an anneal on PET-MAD-S 1.6, 6 runs (99 to 101 atoms): 716 to 1,007 s each on 4 vCPUs (AMD EPYC, Intel Xeon).", "r²SCAN+rVV10 relaxation in VASP, 6 runs (99 to 101 atoms): 645 to 1,759 s each on 16 vCPUs (AMD EPYC, Intel Xeon).", "a step, with no result, 4 runs: 105 to 6,996 s each on 16 vCPUs (AMD EPYC, Intel Xeon).", "r²SCAN+rVV10 elastic constants in VASP, 6 runs (99 to 101 atoms): 921 to 1,729 s each on 16 vCPUs (AMD EPYC, Intel Xeon).", "HSE06 levels in VASP, 4 runs (99 to 101 atoms): 154 to 231 s each on 16 vCPUs (AMD EPYC, Intel Xeon).", "r²SCAN optical spectrum in VASP, 4 runs (99 to 101 atoms): 444 to 1,294 s each on 16 vCPUs (AMD EPYC, Intel Xeon)."]}